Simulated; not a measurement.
{"formula": "LaFeO3", "space_group": "Pnma", "property": "magnetic ordering temperature, exchange couplings and magnons", "method": {"name": "r²SCAN linear response, with a classical Monte Carlo", "program": "The DFT code and UppASD 6.0.2"}, "notes": ["The spins are turned slightly, with all the electrons free to relax, and the energy is mapped on E = −Σ J e·e over pairs of unit vectors, so a positive J favours parallel spins.", "The magnons are from linear spin-wave theory without anisotropy.", "The response leaves out the U with which the crystal was relaxed.", "The Curie–Weiss temperature is much rougher than an ordering temperature, and can have the wrong sign where couplings compete.", "A coupling's neighbours are the number of such pairs that an atom of its first site has, on average.", "With the same couplings, quantum spins S would have mean-field and Curie–Weiss temperatures (S + 1)/S times as large as these classical ones.", "The remaining notes are on the crystal's structure and ground state.", "In our tests on oxides, the gap in r²SCAN with a U missed measured ones by 0.5 eV on average, and was about as often too wide as too narrow.", "r²SCAN+U can choose the wrong magnetic order, or give one to a crystal that really has none."], "structure": {"cell": {"a": 5.588, "b": 7.868, "c": 5.558}, "sites": [["La", "4c", 0.0328, 0.25, 0.4928], ["Fe", "4a", 0, 0, 0], ["O", "4c", 0.4838, 0.25, 0.5768], ["O", "8d", 0.2157, 0.541, 0.7163]], "relaxed_in": "r²SCAN+U (U = 2.5 eV on Fe)", "starting_structure": "a measured one from the Crystallography Open Database"}, "values": {"neel_temperature_K": 639, "mean_field_temperature_K": 859, "curie_weiss_temperature_K": -779, "model_keeps_the_order": true, "magnon_bandwidth_meV": 98, "fastest_magnon_speed_km_per_s": 34, "mean_spins_with_what_they_induce_μB": {"Fe": 4.74}, "chief_couplings": [{"pair": "Fe–Fe", "distance_Å": 3.94, "neighbours": 6, "spins": "opposed", "J_meV": -34.9}, {"pair": "Fe–Fe", "distance_Å": 5.57, "neighbours": 2, "spins": "parallel", "J_meV": 0.42}, {"pair": "Fe–Fe", "distance_Å": 5.57, "neighbours": 4, "spins": "parallel", "J_meV": 0.26}, {"pair": "Fe–Fe", "distance_Å": 5.57, "neighbours": 4, "spins": "parallel", "J_meV": 0.13}, {"pair": "Fe–Fe", "distance_Å": 7.88, "neighbours": 6, "spins": "parallel", "J_meV": 1.4}]}, "measured": ["The measured magnetic order is antiferromagnetic, in a G-type pattern (quoted by Timrov et al., arXiv:2004.04142, 2020).", "The measured Néel temperature is about 742 K, by differential thermal analysis, on a polycrystal (Manchón-Gordón et al., Materials, 2023).", "A real order can be non-collinear, or repeat over a longer distance than any of the few arrangements that are calculated.", "Measured: Curie-Weiss temperature -2000 K (very approximate, Curie-Weiss law poorly obeyed).", "Measured: Néel temperature 740 K (orthorhombic perovskite).", "Measured: Néel temperature 740 K (orthoferrite, canted antiferromagnet, printed as Tc).", "Measured: Néel temperature 750 K (approximate)."], "ground_state": {"method": "r²SCAN+U", "program": "dft", "energy_above_hull_meV_per_atom": 0, "magnetic_order": "antiferromagnetic"}, "notes_on_the_results": {"notes": ["In this calculation it is an insulator.", "All of one atom's couplings add up to: Fe +222 meV. In such a sum each counts as positive where it favours this order. The model fades them out between 7 and 14 Å, and each sum is of the faded ones, though the chief couplings are given whole. In the model, parallel spins lie 212 meV per spin above this order, with the structure held.", "In the model this order is stable against every small turn, so no spiral, canting or other order lies lower.", "The response is on a k-mesh of 72 points, with a smearing of 0.05 eV.", "For Cr, Mn, Fe and Ni, r²SCAN's couplings are usually too strong (judging by Alaei et al., arXiv:2504.15764). Classical spins order too low, which partly hides that in the temperature."]}, "run_times": {"this_property": ["r²SCAN single point (20 atoms, 72 k-points, spin-polarised, light settings): 13 s on 16 vCPUs (Intel Xeon).", "r²SCAN single point with exchange couplings (20 atoms, 72 k-points, spin-polarised): 4.6 min on 16 vCPUs (Intel Xeon).", "UppASD, classical Heisenberg Monte Carlo temperature scan with the model's ground state and spin waves (4 spins and 356 couplings per cell, supercells of some thousands of spins): 2.6 min on 2 vCPUs (AMD EPYC).", "Together these used 83 vCPU-minutes."]}}